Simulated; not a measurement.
{"material": "amorphous Zr₀.₆Ga₀.₄O₁.₈ on 4H-SiC", "family": "amorphous insulators on GaN and silicon carbide", "design": {"channel": "4H-SiC", "host": "Zr", "guest": "Ga", "share": 0.4, "nitrogen": 0}, "what": "one cell of amorphous Zr₀.₆Ga₀.₄O₁.₈", "formula": "Ga16Zr24O72", "method": "Quenched from the melt with the learned potential PET-MAD, which also gave the vibrations, and relaxed with its cell in r²SCAN (our DFT code). The gap with vibrations is from one snapshot, so its difference from the gap at rest is noisy. A gap is at Γ. It passes over one filled level for every 20 anions, and up to as many empty ones that are spread over fewer than ten atoms. The optical permittivity is from r²SCAN in VASP.", "check_against_measurements": {"summary": "Barriers for holes were compared with 18 photoemission values from three groups, mostly of simple oxides on GaN. A change of insulator within one group's values was 0.63 eV off, against 1.03 eV for predicting no change, but among the metal oxides alone it was hardly better than predicting no change. Barriers for electrons failed the same check (1.6 eV off, no better than no change), and oxynitrides, the interface's own dipole and the other properties are unchecked.", "properties": {"barrier for holes": {"bar": "missed, with an error in a change of 0.63 eV, where 0.5 was allowed and predicting no change gives 1.03", "least_change_taken_as_resolved": "0.65 eV"}}, "failed": {"barrier for electrons": "an error in a change of 1.63 eV, against a bar of 0.50 and 1.60 for predicting no change"}}, "known_limit": "Against 12 measured cases on GaN and SiC, ten of this method's conduction edges were within about 0.8 eV, as often high as low. MgO's was about 3 eV too low, and that of an oxide of Al and Ti 1.5 eV too high. So a change in the barrier for electrons between insulators was no better than predicting none.", "caveats": ["By our own rule, a cell is partly crystallised if its cations' strongest Bragg peak is over half a perfect crystal's. Glassy ones have 0.15 to 0.4 of it, and some lie between.", "The hybrid's gaps of these glasses can miss those of real films by about 2 eV either way. Silica's is 9.9 eV against a measured 8.9 (Afanas'ev and Stesmans, 2000), and MgO's barriers on GaN are 2.3 eV for holes and 0.1 for electrons, against a measured 1.2 and 2.8 (Supardan and colleagues, 2019)."], "quench_ps": 14.4, "partly_crystallised": false, "density_g_cm3": 5.269, "optical_permittivity_zz": 4.231, "gap_ev": {"r2scan": 4.162, "hse06": 5.254, "dielectric_dependent_pbe0": 5.876, "dielectric_dependent_pbe0_with_vibrations": 5.482}, "cations": {"Ga": {"anions_around": 4.562, "median_bond_angstrom": 1.881}, "Zr": {"anions_around": 6.583, "median_bond_angstrom": 2.139}}, "largest_force_left_ev_angstrom": 0.063, "structure_from_learned_potential": {"lattice_angstrom": [[11.21, 0.0, 0.0], [0.0, 11.21, 0.0], [0.0, 0.0, 11.21]], "sites_fractional": [["O", 0.5394, 0.4285, 0.9964], ["Ga", 0.0391, 0.0698, 0.2383], ["Ga", 0.0943, 0.236, 0.4924], ["Ga", 0.8533, 0.2392, 0.3888], ["Zr", 0.6983, 0.975, 0.8361], ["O", 0.1014, 0.0932, 0.4089], ["O", 0.8609, 0.9298, 0.6817], ["O", 0.1945, 0.1492, 0.1985], ["Zr", 0.3556, 0.5436, 0.2937], ["O", 0.4269, 0.4327, 0.4414], ["O", 0.3819, 0.754, 0.9303], ["Zr", 0.4757, 0.9935, 0.6277], ["Ga", 0.5866, 0.097, 0.3432], ["O", 0.6826, 0.2081, 0.4152], ["O", 0.8298, 0.85, 0.1445], ["O", 0.9896, 0.7984, 0.5191], ["O", 0.6093, 0.6047, 0.811], ["O", 0.6303, 0.5526, 0.5427], ["O", 0.0014, 0.3273, 0.4031], ["Ga", 0.7542, 0.4868, 0.2123], ["Zr", 0.3196, 0.805, 0.0847], ["Zr", 0.9739, 0.506, 0.3622], ["Ga", 0.2874, 0.7708, 0.6553], ["Ga", 0.6428, 0.6759, 0.4013], ["O", 0.8344, 0.131, 0.7683], ["O", 0.5208, 0.0675, 0.7905], ["Zr", 0.7055, 0.3756, 0.9332], ["O", 0.1746, 0.526, 0.3256], ["O", 0.6608, 0.2763, 0.7996], ["Ga", 0.2276, 0.0555, 0.7027], ["O", 0.5377, 0.2765, 0.5774], ["Zr", 0.9777, 0.8569, 0.0175], ["O", 0.6583, 0.8109, 0.3042], ["O", 0.0307, 0.8805, 0.8549], ["O", 0.62, 0.7097, 0.0295], ["O", 0.7927, 0.3962, 0.355], ["Zr", 0.9669, 0.4912, 0.0057], ["O", 0.31, 0.9777, 0.0021], ["Zr", 0.8608, 0.8075, 0.3151], ["O", 0.1285, 0.5415, 0.0834], ["Zr", 0.3652, 0.3182, 0.5669], ["O", 0.2784, 0.725, 0.2678], ["Zr", 0.8011, 0.5372, 0.6425], ["Zr", 0.7633, 0.6666, 0.9121], ["O", 0.2475, 0.275, 0.4387], ["O", 0.8499, 0.6915, 0.7381], ["O", 0.8097, 0.0667, 0.9942], ["O", 0.4137, 0.1882, 0.0299], ["Zr", 0.1467, 0.3032, 0.8074], ["Zr", 0.6362, 0.8627, 0.131], ["O", 0.8886, 0.321, 0.969], ["O", 0.9368, 0.6682, 0.9803], ["O", 0.3211, 0.5078, 0.9052], ["O", 0.0942, 0.9803, 0.6327], ["O", 0.8138, 0.4899, 0.8252], ["Zr", 0.4758, 0.6071, 0.9565], ["O", 0.6577, 0.0401, 0.2098], ["O", 0.8739, 0.1631, 0.5404], ["O", 0.265, 0.9535, 0.3326], ["O", 0.0825, 0.213, 0.6537], ["O", 0.756, 0.3711, 0.5822], ["O", 0.4568, 0.8671, 0.1905], ["O", 0.4693, 0.8248, 0.5536], ["O", 0.2709, 0.1548, 0.8267], ["O", 0.8215, 0.949, 0.4134], ["O", 0.1537, 0.6897, 0.7188], ["O", 0.3239, 0.9196, 0.718], ["Ga", 0.1326, 0.6588, 0.2079], ["Zr", 0.4007, 0.8329, 0.3732], ["Zr", 0.5003, 0.3068, 0.1311], ["O", 0.6817, 0.2693, 0.0941], ["O", 0.7039, 0.7524, 0.543], ["O", 0.3374, 0.1213, 0.5863], ["O", 0.1345, 0.7844, 0.0878], ["O", 0.3925, 0.6164, 0.1184], ["O", 0.7916, 0.8464, 0.9171], ["Ga", 0.4482, 0.0549, 0.9387], ["Zr", 0.1104, 0.906, 0.447], ["Zr", 0.7092, 0.2114, 0.6403], ["Zr", 0.6164, 0.3914, 0.4408], ["O", 0.0845, 0.4686, 0.8417], ["O", 0.3461, 0.3994, 0.1728], ["O", 0.9281, 0.4667, 0.1854], ["O", 0.0594, 0.1503, 0.8752], ["O", 0.7647, 0.5221, 0.0448], ["O", 0.5855, 0.97, 0.9847], ["O", 0.6018, 0.8476, 0.7476], ["O", 0.0205, 0.9112, 0.288], ["O", 0.2609, 0.4014, 0.6885], ["O", 0.8944, 0.1576, 0.2449], ["Ga", 0.254, 0.4451, 0.0433], ["Ga", 0.2306, 0.5525, 0.7739], ["Ga", 0.7596, 0.9084, 0.5534], ["Zr", 0.3018, 0.1263, 0.34], ["O", 0.9353, 0.5431, 0.5364], ["O", 0.2511, 0.801, 0.4974], ["O", 0.0478, 0.0258, 0.0732], ["O", 0.4781, 0.6614, 0.3739], ["O", 0.7804, 0.6192, 0.3222], ["O", 0.657, 0.0314, 0.6079], ["Ga", 0.9059, 0.1689, 0.915], ["Ga", 0.7689, 0.1353, 0.1373], ["O", 0.1808, 0.3062, 0.9919], ["O", 0.3824, 0.6404, 0.6948], ["Ga", 0.9538, 0.0774, 0.6576], ["Zr", 0.5551, 0.6978, 0.661], ["Zr", 0.9918, 0.7909, 0.7029], ["Zr", 0.1969, 0.1211, 0.0115], ["O", 0.474, 0.0096, 0.4235], ["O", 0.4628, 0.2007, 0.2865], ["O", 0.9996, 0.6798, 0.2971], ["O", 0.5895, 0.4419, 0.2591]]}, "structure_after_r2scan": {"lattice_angstrom": [[11.126, -0.124, 0.006], [-0.124, 11.485, -0.022], [0.006, -0.022, 10.994]], "sites_fractional": [["O", 0.5366, 0.4264, 0.9958], ["Ga", 0.0381, 0.0681, 0.2382], ["Ga", 0.0932, 0.2321, 0.4894], ["Ga", 0.8548, 0.2452, 0.3867], ["Zr", 0.7017, 0.9726, 0.8347], ["O", 0.1, 0.0903, 0.4081], ["O", 0.8546, 0.9282, 0.6817], ["O", 0.1989, 0.1454, 0.2], ["Zr", 0.3557, 0.5441, 0.2975], ["O", 0.4277, 0.4341, 0.445], ["O", 0.3883, 0.7517, 0.9283], ["Zr", 0.4724, 0.9914, 0.627], ["Ga", 0.5875, 0.0985, 0.345], ["O", 0.6844, 0.2111, 0.4152], ["O", 0.8344, 0.8454, 0.145], ["O", 0.9815, 0.7981, 0.5124], ["O", 0.607, 0.6086, 0.8109], ["O", 0.6369, 0.5536, 0.5443], ["O", 0.0046, 0.3293, 0.4047], ["Ga", 0.7567, 0.4894, 0.2162], ["Zr", 0.3236, 0.811, 0.0785], ["Zr", 0.9867, 0.5062, 0.3634], ["Ga", 0.2843, 0.7733, 0.659], ["Ga", 0.6414, 0.6754, 0.398], ["O", 0.8325, 0.1275, 0.767], ["O", 0.5258, 0.0688, 0.7891], ["Zr", 0.7044, 0.3756, 0.9371], ["O", 0.175, 0.5261, 0.3306], ["O", 0.6656, 0.2772, 0.8007], ["Ga", 0.2234, 0.0583, 0.6985], ["O", 0.5372, 0.2773, 0.577], ["Zr", 0.9818, 0.8566, 0.0196], ["O", 0.6629, 0.8093, 0.3026], ["O", 0.028, 0.8795, 0.8515], ["O", 0.6217, 0.7069, 0.0349], ["O", 0.7939, 0.3977, 0.3566], ["Zr", 0.9656, 0.4951, 0.0018], ["O", 0.3107, 0.9783, 0.0005], ["Zr", 0.8634, 0.8036, 0.3205], ["O", 0.1307, 0.5435, 0.0809], ["Zr", 0.3643, 0.3185, 0.5658], ["O", 0.2785, 0.7244, 0.2655], ["Zr", 0.8047, 0.5317, 0.645], ["Zr", 0.7628, 0.6676, 0.9156], ["O", 0.2482, 0.2718, 0.4354], ["O", 0.8427, 0.6919, 0.734], ["O", 0.8054, 0.0702, 0.9941], ["O", 0.4146, 0.1852, 0.0325], ["Zr", 0.1481, 0.303, 0.8091], ["Zr", 0.6435, 0.863, 0.1285], ["O", 0.8877, 0.323, 0.969], ["O", 0.938, 0.6689, 0.9794], ["O", 0.3204, 0.5108, 0.9037], ["O", 0.0884, 0.9783, 0.6303], ["O", 0.8156, 0.4934, 0.8304], ["Zr", 0.4761, 0.6048, 0.9599], ["O", 0.6589, 0.0376, 0.2123], ["O", 0.8758, 0.1665, 0.5396], ["O", 0.2643, 0.9509, 0.3326], ["O", 0.0886, 0.2053, 0.6538], ["O", 0.7576, 0.3695, 0.5855], ["O", 0.4604, 0.8626, 0.1912], ["O", 0.4611, 0.8258, 0.5569], ["O", 0.2718, 0.1568, 0.8234], ["O", 0.828, 0.9496, 0.4114], ["O", 0.148, 0.6896, 0.7214], ["O", 0.3168, 0.9235, 0.7185], ["Ga", 0.1335, 0.6626, 0.2023], ["Zr", 0.3968, 0.8308, 0.3736], ["Zr", 0.4959, 0.3093, 0.1348], ["O", 0.6775, 0.268, 0.0971], ["O", 0.6945, 0.7601, 0.5384], ["O", 0.3353, 0.116, 0.5768], ["O", 0.1384, 0.7841, 0.0823], ["O", 0.3938, 0.6098, 0.122], ["O", 0.7878, 0.8458, 0.9204], ["Ga", 0.4524, 0.0561, 0.94], ["Zr", 0.1087, 0.9053, 0.445], ["Zr", 0.7083, 0.2096, 0.6389], ["Zr", 0.6186, 0.3928, 0.4447], ["O", 0.084, 0.4647, 0.8402], ["O", 0.3438, 0.3991, 0.178], ["O", 0.931, 0.471, 0.1858], ["O", 0.0581, 0.155, 0.8805], ["O", 0.7638, 0.5224, 0.0469], ["O", 0.5831, 0.9658, 0.9845], ["O", 0.5998, 0.8496, 0.7455], ["O", 0.0217, 0.9091, 0.2828], ["O", 0.2604, 0.4019, 0.6871], ["O", 0.8967, 0.1602, 0.2431], ["Ga", 0.2548, 0.4471, 0.0453], ["Ga", 0.2292, 0.5538, 0.7695], ["Ga", 0.753, 0.9115, 0.5485], ["Zr", 0.3052, 0.1204, 0.3472], ["O", 0.9417, 0.5434, 0.5394], ["O", 0.2433, 0.7995, 0.4985], ["O", 0.0498, 0.0231, 0.0716], ["O", 0.4756, 0.6628, 0.3805], ["O", 0.7789, 0.6204, 0.3229], ["O", 0.655, 0.0331, 0.6015], ["Ga", 0.9026, 0.1736, 0.9155], ["Ga", 0.7652, 0.1379, 0.1387], ["O", 0.1892, 0.306, 0.9927], ["O", 0.3765, 0.6433, 0.692], ["Ga", 0.9501, 0.0732, 0.6539], ["Zr", 0.5548, 0.7006, 0.6601], ["Zr", 0.987, 0.7901, 0.6994], ["Zr", 0.2008, 0.1226, 0.0116], ["O", 0.4747, 0.0065, 0.4219], ["O", 0.4642, 0.2008, 0.2918], ["O", 0.0024, 0.6786, 0.2966], ["O", 0.5898, 0.4418, 0.261]]}, "run_times": ["r²SCAN and HSE06 on the channel's crystal in our DFT code (8 atoms): 8 s on 16 vCPUs (Intel Xeon).", "melt, quench and vibrations of the glass with PET-MAD, 6 runs (112 atoms): 2,018 to 3,136 s each on 4 vCPUs (AMD EPYC).", "r²SCAN relaxation of the glass in our DFT code, 6 runs (112 atoms): 100 to 1,210 s each on 16 vCPUs (AMD EPYC, Intel Xeon).", "levels of the glass in our DFT code, once with HSE06 and twice with dielectric-dependent PBE0, 6 runs (112 atoms): 332 to 694 s each on 16 vCPUs (AMD EPYC, Intel Xeon).", "melt and quench of the insulator on the channel with PET-MAD, 10 runs (278 atoms): 1,293 to 3,552 s each on 16 vCPUs (AMD EPYC).", "r²SCAN relaxation of the stack in our DFT code, 10 runs (374 atoms): 189 to 308 s each on 16 vCPUs (AMD EPYC, Intel Xeon)."]}